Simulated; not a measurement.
{"formula": "CoTeCl", "space_group": "C2/m", "property": "spin–orbit splittings at the band edges", "method": {"name": "r²SCAN with spin–orbit coupling", "program": "dft", "known_error": "In our tests on 11 semiconductors with no atom heavier than tellurium, r²SCAN's split-off energies were typically 5% under the measured ones (in Carrier and Wei, arXiv:cond-mat/0403409), while its gaps are usually too narrow, and its spin splittings have had only one test against measurement (Sakano et al., arXiv:1205.3005)."}, "notes": ["The bands, and so the gap, were made self-consistent with spin–orbit coupling, with no atom moved.", "The crystal has an inversion, which with time reversal keeps every level twofold, so no band's spins are split.", "Coordinates of k are in the reciprocal axes of the conventional cell."], "caution": "The crystal's structure or ground state is in some doubt; see the notes after the results.", "structure": {"cell": {"a": 13.084, "b": 3.502, "c": 6.285, "beta": 116.68}, "sites": [["Co", "4i", 0.2504, 0, 0.239], ["Te", "4i", 0.1365, 0, 0.4695], ["Cl", "4i", 0.3588, 0, 0.0249]], "relaxed_in": "r²SCAN+rVV10", "starting_structure": "a calculated one, made by putting other elements into a structure from the Materials Project or the Crystallography Open Database and relaxing it with the learned potential PET-OMat"}, "values": {"r²SCAN_gap_without_the_coupling_eV": 0.96, "r²SCAN_gap_with_the_coupling_eV": 0.94, "valence_top_at": "near k = (0.37, 0.19, 0.15)", "conduction_bottom_at": "near k = (0.38, 0.26, 0.33)", "valence_spin_splitting_meV": 0, "valence_spin_splitting_coefficient_α_eV_Å": 0, "conduction_spin_splitting_meV": 0, "conduction_spin_splitting_coefficient_α_eV_Å": 0}, "ground_state": {"method": "r²SCAN+rVV10", "program": "dft", "energy_above_hull_meV_per_atom": 123, "magnetic_order": "none"}, "notes_on_the_results": {"notes": ["Without the coupling, neither edge is a threefold level that lies clear of the other bands, so no split-off energy is given.", "The remaining notes are on the crystal's structure and ground state.", "At its size, the gap in r²SCAN+rVV10 is typically 20 to 40% too narrow, by our tests, and can be under half the real one."]}, "run_times": {"this_property": ["r²SCAN single point, 2 runs (6 atoms): 8 s (80 k-points) and 15 s (288 k-points) on 4 vCPUs (Intel Xeon).", "r²SCAN single point with band energies (6 atoms, 200 k-points, bands at 286 k-points): 6 s on 16 vCPUs (Intel Xeon).", "r²SCAN single point with band energies, 2 runs (6 atoms, 200 k-points): 17 s (bands at 91 k-points) and 17 s (bands at 34 k-points) on 4 vCPUs (Intel Xeon).", "r²SCAN+SOC single point with band energies (6 atoms, 135 k-points, with a search for the band edges over many further k-points): 13 s on 16 vCPUs (AMD EPYC).", "Together these used 8.9 vCPU-minutes."]}}